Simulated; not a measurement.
{"formula": "CuCd2InS4", "space_group": "I-42m", "property": "Pockels effect", "method": {"name": "r²SCAN perturbation theory for χ⁽²⁾, the Raman tensors, the Born charges and the vibrations at Γ, in a clamped cell at 0 K and at low optical frequency", "program": "The DFT code, with our own scripts for combining those by Veithen, Gonze and Ghosez's formula", "known_error": "The error of these figures isn't known, since our tests against measurement counted no such run."}, "notes": ["Copper's filled 3d levels lie too high in r²SCAN, which often makes the gap far too narrow, so the electrons' response may be several times too large.", "A direction in square brackets is a lattice vector's.", "The remaining notes are on the crystal's structure and ground state.", "r²SCAN puts Cu's and Ag's filled d levels too high, so such a compound's gap is typically 0.6 to 1.1 eV too narrow, and can close."], "caution": "Some of these results are doubtful; see the notes after them.", "structure": {"cell": {"a": 5.68, "c": 11.516}, "sites": [["Cu", "2a", 0, 0, 0], ["Cd", "4d", 0, 0.5, 0.25], ["In", "2b", 0, 0, 0.5], ["S", "8i", 0.2372, 0.2372, 0.1152]], "relaxed_in": "r²SCAN", "starting_structure": "a calculated one, made by putting other elements into a structure from the Materials Project or the Crystallography Open Database and relaxing it with the learned potential PET-OMat"}, "values": {"largest_r_pm_per_V": null, "largest_n3r_pm_per_V": null, "largest_n3r_over_the_permittivity_along_the_field_pm_per_V": null}, "ground_state": {"method": "r²SCAN", "program": "dft", "energy_above_hull_meV_per_atom": 11, "magnetic_order": "none"}, "notes_on_the_results": {"notes": ["This run failed a check, so its figures are only in these notes, as calculated, and aren't given as values. In r²SCAN the least direct gap is only 0.60 eV, which is too small for us to rely on a response of third order.", "The electrons' response keeps r²SCAN's own gap, which is about 0.6 eV on its k-mesh, though a mesh can miss the band edges. The cell is clamped, as above its acoustic resonances, so the part that a piezoelectric strain adds is left out.", "r in pm/V, with its electrons' and its ions' parts in brackets, and x, y and z along a, b and c: r₆₃ = −2.20 (−0.25, −1.95), r₄₁ = −1.62 (−0.26, −1.37), and symmetry gives the rest.", "The largest coefficient for any polarisation of the light and direction of the field is 2.21 pm/V, for light polarised at θ = 74° from z and φ = 45° from x, and a field at θ = 23° from z and φ = 45° from x. The clamped permittivity along that field is 10.5.", "Of that coefficient, taken as positive, the electrons give +0.26 pm/V and the ions +1.94. The ions' largest parts come from the vibrations at 231 cm⁻¹ (+2.66 pm/V, with its kinetic energy 76% on S and 17% on Cd) and 301 cm⁻¹ (−0.90 pm/V, with 88% on S and 11% on In).", "The electrons' refractive index n at low frequency is 2.695 for light polarised across c and 2.645 along it. A field E changes the refractive index n by −n³rE/2.", "The product n³r reaches 43.1 pm/V, for light polarised along [110] and a field along c. There n is 2.695 and r is 2.20 pm/V, of which the electrons give +0.25 pm/V and the ions +1.95. The ions' largest parts come from the vibrations at 231 cm⁻¹ (+3.12 pm/V, with its kinetic energy 76% on S and 17% on Cd) and 301 cm⁻¹ (−1.06 pm/V, with 88% on S and 11% on In).", "The ratio of n³r to the clamped permittivity along the field reaches 4.11 pm/V, for about the same light and field as n³r."]}, "run_times": {"this_property": ["r²SCAN DFPT Raman tensors and χ⁽²⁾ with their ground state (8 atoms, 4×4×4 k-mesh, 8×8×8 k-mesh for the density and further k-points of its own for the field's response): 3.0 min on 16 vCPUs (AMD EPYC).", "r²SCAN DFPT Γ-point phonons, permittivity and Born charges with their ground state (8 atoms, 200 k-points, further k-points of its own for the field's response): 48 s on 16 vCPUs (AMD EPYC).", "Together these used 61 vCPU-minutes."]}}